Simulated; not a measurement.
{"formula": "Po3Br", "space_group": "P-1", "property": "electric field gradients and quadrupole couplings", "method": {"name": "r²SCAN+rVV10", "program": "dft", "known_error": "These runs use's own PAW data, which differ from the ground state's."}, "notes": ["The gradients are for atoms at rest. Vzz is the tensor's principal value of largest size. A coupling is the size of eQVzz/h, for the isotope's tabulated quadrupole moment Q (Stone, IAEA, INDC(NDS)-0833, 2021). A site's number counts its element's sites in the structure's order.", "Spin–orbit coupling is left out, which can move the gradients at and beside Po. In our tests it moved some heavy elements' by next to nothing, and Bi's in Bi₂Se₃ by over half.", "We haven't compared a gradient at Po1, Po2 and Po3 with measurement, so the known error doesn't cover it.", "The remaining notes are on the crystal's structure and ground state.", "Nearly all the compounds of Po from which the hull is built are copies of like elements' compounds, so a missing competing phase is likelier than usual."], "caution": "The crystal's structure or ground state is in some doubt; see the notes after the results.", "structure": {"cell": {"a": 7.157, "b": 7.368, "c": 5.793, "alpha": 93.06, "beta": 95.62, "gamma": 105.48}, "sites": [["Po", "2i", 0.0365, 0.2267, 0.2724], ["Po", "2i", 0.2343, 0.8634, 0.3691], ["Po", "2i", 0.3191, 0.5288, 0.6063], ["Br", "2i", 0.4036, 0.2057, -0.032]], "relaxed_in": "r²SCAN+rVV10", "starting_structure": "a guess, made by putting other elements into another crystal's structure, with its cell estimated from like compounds, by learned potentials and a fit to DFT's volumes"}, "values": {"sites": {"Po1": {"Vzz_1e21_V_per_m2": -109, "asymmetry": 0.23}, "Po2": {"Vzz_1e21_V_per_m2": -188, "asymmetry": 0.07}, "Po3": {"Vzz_1e21_V_per_m2": -63.6, "asymmetry": 0.27}, "Br": {"Vzz_1e21_V_per_m2": -6.9, "asymmetry": 0.34, "Vzz_axis": "at 79° to its shortest bond (to Po)", "isotope": "79Br", "quadrupole_coupling_size_MHz": 51.5, "highest_NQR_line_MHz": 26.3}}}, "ground_state": {"method": "r²SCAN+rVV10", "program": "dft", "energy_above_hull_meV_per_atom": 52, "magnetic_order": "none"}, "notes_on_the_results": {"notes": ["By Löwdin's projections in the DFT code, Br's p orbital along the axis of Vzz holds 1.87 electrons, and the two across it 1.82 each on average. These counts move charge from anions to cations, so they compare only between sites with like neighbours, and to about 0.03 electron. In our tests an imbalance of under 0.2 electron followed the gradient poorly.", "At Po1, Po2 and Po3, a coarser mesh of k-points may change the gradient by up to a quarter, or by 0.04 × 10²¹ V/m² where it is small.", "The remaining notes are on the crystal's structure and ground state.", "The crystal's relaxation moved far from the starting structure.", "The ground state's bands, in r²SCAN+rVV10, touch or overlap only slightly, and that functional can close a real gap.", "Spin–orbit coupling takes the ground state's density of states at the Fermi level from 0.04 to 0.11 per eV per atom."]}, "run_times": {"this_property": ["r²SCAN+rVV10 single point with electric field gradients (8 atoms, 1,512 k-points): 2.7 min on 16 vCPUs (Intel Xeon).", "r²SCAN+rVV10 single point with electric field gradients on a coarser k-mesh as a check (8 atoms, 693 k-points): 60 s on 16 vCPUs (Intel Xeon).", "r²SCAN+rVV10 single point (8 atoms, 150 k-points): 21 s on 16 vCPUs (Intel Xeon).", "Together these used 64 vCPU-minutes."]}}